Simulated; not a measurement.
{"formula": "NaAgHgCl4", "space_group": "Imma", "property": "electric field gradients and quadrupole couplings", "method": {"name": "r²SCAN+rVV10", "program": "dft", "known_error": "These runs use's own PAW data, which differ from the ground state's."}, "notes": ["The gradients are for atoms at rest. Vzz is the tensor's principal value of largest size. A coupling is the size of eQVzz/h, for the isotope's tabulated quadrupole moment Q (Stone, IAEA, INDC(NDS)-0833, 2021). A site's number counts its element's sites in the structure's order.", "Spin–orbit coupling is left out, which can move the gradients at and beside Hg. In our tests it moved some heavy elements' by next to nothing, and Bi's in Bi₂Se₃ by over half.", "We haven't compared a gradient at Hg with measurement, so the known error doesn't cover it.", "The remaining notes are on the crystal's structure and ground state.", "r²SCAN+rVV10 puts Cu's and Ag's filled d levels too high, so such a compound's gap is typically 1 to 2 eV too narrow, and can close."], "caution": "Some of these results are doubtful; see the notes after them.", "values": {"sites": {"Na": {"Vzz_1e21_V_per_m2": -0.21, "asymmetry": 0.86, "isotope": "23Na", "quadrupole_coupling_size_MHz": 0.539, "highest_NQR_line_MHz": 0.301}, "Ag": {"Vzz_1e21_V_per_m2": -6.35, "asymmetry": 0.14}, "Hg": {"Vzz_1e21_V_per_m2": 30.0, "asymmetry": 0.86, "Vzz_axis": "along c", "isotope": "201Hg", "quadrupole_coupling_size_MHz": 281, "highest_NQR_line_MHz": 157}, "Cl1": {"Vzz_1e21_V_per_m2": 16.4, "asymmetry": 0.22, "isotope": "35Cl", "quadrupole_coupling_size_MHz": 32.4, "highest_NQR_line_MHz": 16.3}, "Cl2": {"Vzz_1e21_V_per_m2": -7.18, "asymmetry": 0.98, "isotope": "35Cl", "quadrupole_coupling_size_MHz": 14.2, "highest_NQR_line_MHz": 8.15}}}, "structure": {"cell": {"a": 8.427, "b": 8.418, "c": 9.16}, "sites": [["Na", "4a", 0, 0, 0], ["Ag", "4c", 0.25, 0.25, 0.25], ["Hg", "4e", 0, 0.25, 0.6532], ["Cl", "8h", 0, 0.0381, 0.2961], ["Cl", "8i", 0.2094, 0.25, -0.035]], "relaxed_in": "r²SCAN+rVV10", "starting_structure": "a calculated one from the Alexandria database"}, "ground_state": {"method": "r²SCAN+rVV10", "program": "dft", "energy_above_hull_meV_per_atom": 24, "magnetic_order": "none"}, "notes_on_the_results": {"notes": ["Where the asymmetry is near 1, Vzz's sign and axis say little.", "The remaining notes are on the crystal's structure and ground state.", "The crystal's relaxation moved far from the starting structure."]}, "run_times": {"this_property": ["r²SCAN+rVV10 single point with electric field gradients (14 atoms, 5×5×5 k-mesh): 32 s on 4 vCPUs (Intel Xeon)."]}}